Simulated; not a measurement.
{"formula": "Cr4OF11", "space_group": "P1", "property": "relaxed structure and formation energy", "method": {"name": "r²SCAN+U (U = 1 eV on Cr)", "program": "dft", "known_error": "On oxides and halides with a U in our tests, it missed measured formation enthalpies by 0.03 eV per atom and volumes by 1% on average. Its competing phases and elements may have used any of our builds. Put on one zero, their energies agreed within 0.13 meV per atom in nine of ten, but about one magnetic run in fifty ended in another state."}, "notes": ["A learned potential took the relaxation's first steps, and DFT finished it. No distortion of lower symmetry was looked for, except any that an order of spins or orbitals brings, so the crystal may be unstable against one.", "The hull is built from a list of measured and predicted phases of these elements, in the same method. Most of those were relaxed by a learned potential and then loosely by DFT, which in a few left the potential's cell as it was.", "The energies of the metals with a U, and of O₂, F₂ and Cl₂, each have a shift that is fitted to measured formation enthalpies.", "In our tests on fluorides of Cr and Co, the method favoured the metal's higher valence by about 0.2 eV per metal atom, which bears on the energy above the hull.", "A label such as Cr1 counts that element's sites, in the structure's order.", "The formation energy is relative to Cr's fitted energy, O₂'s fitted energy and F₂'s fitted energy.", "Its gap is called direct or indirect in the zone of the magnetic cell, which is twice as large as the crystal's primitive cell and folds its bands.", "In our tests on five chlorides and bromides, the gap in r²SCAN with a U was up to 1.5 eV too narrow. We have tested no fluoride, whose gap may be several eV too narrow.", "r²SCAN+U can choose the wrong magnetic order, or give one to a crystal that really has none."], "caution": "Some of these results are doubtful; see the notes after them.", "values": {"formation_energy_eV_per_atom": -2.86, "energy_above_hull_meV_per_atom": 61, "band_gap_eV": 1.07, "gap_is_direct": false, "least_direct_gap_eV": 1.1, "density_g_per_cm3": 3.92, "volume_Å3_per_atom": 11.48, "magnetic_order": "antiferromagnetic", "kind_of_order_is_decided_in_this_method": true, "net_moment_μB_per_formula_unit": 0.0, "dimensions_of_bonding": 3, "is_polar": true, "nearest_neighbours_Å": {"Cr–O": 1.78, "Cr–F": 1.9}, "neighbours": {"Cr1 and Cr2": "1 O at 1.78 to 1.79 Å and 5 F at 1.90 to 1.98 Å [CrOF₅ octahedron, angles 77 to 96°]", "Cr3 and Cr4": "6 F at 1.90 to 1.93 Å [CrF₆ octahedron, angles 78 to 102°]", "O": "2 Cr at 1.78 and 1.79 Å (135° apart)", "F1, F4, F5, F8 and F9": "2 Cr at 1.90 to 1.96 Å (137 to 141° apart)", "F2 and F11": "2 Cr at 1.90 to 1.91 Å (177 to 179° apart)", "F3, F6, F7 and F10": "2 Cr at 1.92 to 1.98 Å (101 to 103° apart)"}, "shortest_distances_of_other_pairs_Å": {"Cr–Cr": 2.98}, "lowest_mixture_of_other_formulas": [{"formula": "CrF3", "space_group": "R-3c", "share_of_atoms": 0.917, "formation_energy_eV_per_atom": -3.044, "structure_is_from": "the Materials Project"}, {"formula": "Cr5O12", "space_group": "Pbcn", "share_of_atoms": 0.071, "formation_energy_eV_per_atom": -1.84, "structure_is_from": "the Materials Project"}, {"formula": "O2", "share_of_atoms": 0.013}], "energy_above_that_mixture_meV_per_atom": 61}, "structure": {"cell": {"a": 4.826, "b": 4.827, "c": 9.21, "alpha": 92.79, "beta": 97.98, "gamma": 119.28}, "sites": [["Cr", "1a", 0, 0, 0], ["Cr", "1a", 0.2153, 0.5474, 0.7723], ["Cr", "1a", 0.4966, 0.4816, 0.5092], ["Cr", "1a", 0.7699, 0.4027, 0.2493], ["O", "1a", 0.9629, 0.2666, 0.8805], ["F", "1a", 0.0273, 0.6979, 0.1277], ["F", "1a", 0.1396, 0.4463, 0.3752], ["F", "1a", 0.2172, 0.2308, 0.6392], ["F", "1a", 0.2547, 0.9125, 0.8834], ["F", "1a", 0.3833, 0.332, 0.1234], ["F", "1a", 0.4881, 0.8055, 0.6341], ["F", "1a", 0.5001, 0.1519, 0.383], ["F", "1a", 0.6134, 0.6348, 0.8908], ["F", "1a", 0.7479, 0.0544, 0.1294], ["F", "1a", 0.7757, 0.7307, 0.3791], ["F", "1a", 0.8556, 0.5162, 0.6417]], "relaxed_in": "r²SCAN+U (U = 1 eV on Cr)", "before_relaxation": {"source": "a calculated one from the Alexandria database", "space_group": "P1", "cell": {"a": 4.939, "b": 4.973, "c": 9.385, "alpha": 92.45, "beta": 98.21, "gamma": 118.73}, "sites": [["Cr", "1a", 0, 0, 0], ["Cr", "1a", 0.2174, 0.5522, 0.7717], ["Cr", "1a", 0.4961, 0.4832, 0.5083], ["Cr", "1a", 0.7682, 0.4032, 0.2478], ["O", "1a", 0.9655, 0.2691, 0.8786], ["F", "1a", 0.0218, 0.6978, 0.1267], ["F", "1a", 0.1389, 0.4476, 0.3737], ["F", "1a", 0.2235, 0.2401, 0.6401], ["F", "1a", 0.2487, 0.9084, 0.8823], ["F", "1a", 0.3818, 0.3291, 0.1213], ["F", "1a", 0.4833, 0.8017, 0.6323], ["F", "1a", 0.5041, 0.1593, 0.3834], ["F", "1a", 0.6145, 0.643, 0.8909], ["F", "1a", 0.7535, 0.063, 0.129], ["F", "1a", 0.7683, 0.7248, 0.3762], ["F", "1a", 0.8576, 0.5216, 0.6403]]}}, "notes_on_the_results": {"notes": ["Through its 0 to 1 O and 5 to 6 F, each Cr shares edges with 0 to 2 Cr, and corners with 2 to 6 Cr (Cr–O/F–Cr 135 to 179°).", "Another structure of this formula, one from the Materials Project in space group C2, lies 35 meV per atom below the crystal. That structure has a formation energy of −2.894 eV per atom and 11.5 Å³ per atom, and is listed with 16 atoms in its primitive cell. On its own mesh of k-points, that structure's gap is 1.2 eV in r²SCAN+U (a full calculation may find another magnetic order, and a gap that differs by about 1 eV).", "Occupations of the d shells' natural orbitals, out of 1 for each spin, with U = 1 eV on Cr: Cr1, majority 0.97, 0.96, 0.80, 0.33, 0.24 and minority 0.24, 0.20, 0.11 × 2, 0.09; Cr2, majority 0.97, 0.96, 0.78, 0.34, 0.24 and minority 0.25, 0.20, 0.12, 0.11, 0.09; Cr3, majority 0.98, 0.97 × 2, 0.24, 0.23 and minority 0.20, 0.19, 0.10, 0.08, 0.07; Cr4, majority 0.97 × 3, 0.24, 0.23 and minority 0.19 × 2, 0.09, 0.08 × 2.", "The electrons with a U may settle in several states, and this is the lowest that a search found in this cell."]}, "run_times": {"relaxation_and_ground_state": ["The learned potential PET-OMat, first guess at the structure, which DFT may not use (16 atoms): 16 s on 4 vCPUs (AMD EPYC).", "r²SCAN+U single point, 37 runs (spin-polarised): from 6 s (16 atoms, 60 k-points) to 73 s (32 atoms, 120 k-points) on 16 vCPUs, summing to 7.7 min.", "r²SCAN+U single point, 11 runs (16 atoms, 32 k-points, light settings): from 15 s to 26 s (spin-polarised) on 4 vCPUs (Intel Xeon), summing to 4.1 min.", "r²SCAN+U search for the lowest filling of the orbitals (16 atoms, 18 k-points, spin-polarised, light settings): 69 s on 4 vCPUs (Intel Xeon).", "r²SCAN+U search for the lowest filling of the orbitals (32 atoms, 12 k-points, spin-polarised, light settings): 8 s on 16 vCPUs (AMD EPYC).", "r²SCAN+U relaxation, 6 runs (spin-polarised): from 34 s (16 atoms, 108 k-points, 6 steps) to 2.7 min (32 atoms, 120 k-points, 4 steps) on 16 vCPUs, summing to 7.4 min.", "r²SCAN+U single point with band energies, 2 runs (32 atoms, 120 k-points, spin-polarised): 35 s (bands at 30 k-points) and 1.9 min (bands at 110 k-points) on 16 vCPUs (AMD EPYC).", "Together these used 5.1 vCPU-hours."]}}